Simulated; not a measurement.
{"material": "amorphous Zr₀.₆Si₀.₄O₂ on monolayer WS₂", "family": "amorphous insulators on monolayer channels", "design": {"channel": "WS2", "host": "Zr", "guest": "Si", "share": 0.4, "nitrogen": 0}, "what": "one cell of amorphous Zr₀.₆Si₀.₄O₂", "formula": "Zr21O70Si14", "method": "Quenched from the melt with the learned potential PET-MAD, which also gave the vibrations, and relaxed with its cell in r²SCAN (our DFT code). The gap with vibrations is from one snapshot, so its difference from the gap at rest is noisy. A gap is at Γ. It passes over one filled level for every 20 anions, and up to as many empty ones that are spread over fewer than ten atoms. The optical permittivity is from r²SCAN in VASP.", "check_against_measurements": {"summary": "This method failed its check, against 20 barriers for holes by photoemission on MoS₂ and WS₂ of one or more layers. A change of insulator was 1.31 eV off (root mean square), where 0.5 was allowed and predicting no change gives 1.28. The values were 1.0 eV off, and the worst, one each of TiO₂ and ZnO, 2.5 eV. Three changes of channel on silica were 0.95 eV off, against 0.57. Six conduction edges by internal photoemission were from 0.4 eV too low to 1.4 eV too high. These figures are from before hydrogen was tethered to the anions in the melt. The channel's gap, which the barrier for electrons subtracts, is unchecked, as are the density, the permittivity and the bonds.", "properties": {}}, "caveats": ["By our own rule, a cell is partly crystallised if its cations' strongest Bragg peak is over half a perfect crystal's. Glassy ones have 0.15 to 0.4 of it, and some lie between.", "The hybrid's gaps of these glasses can miss those of real films by about 2 eV either way. Silica's is 9.9 eV against a measured 8.9 (Afanas'ev and Stesmans, 2000)."], "quench_ps": 13.8, "partly_crystallised": false, "density_g_cm3": 3.739, "optical_permittivity_zz": 3.292, "gap_ev": {"r2scan": 4.658, "hse06": 5.81, "dielectric_dependent_pbe0": 7.122, "dielectric_dependent_pbe0_with_vibrations": 6.699}, "cations": {"Si": {"anions_around": 4.0, "median_bond_angstrom": 1.621}, "Zr": {"anions_around": 5.857, "median_bond_angstrom": 2.119}}, "largest_force_left_ev_angstrom": 0.037, "structure_from_learned_potential": {"lattice_angstrom": [[11.513, 0.0, 0.0], [0.0, 11.513, 0.0], [0.0, 0.0, 11.513]], "sites_fractional": [["O", 0.551, 0.5058, 0.6151], ["O", 0.5579, 0.9398, 0.8376], ["O", 0.9357, 0.1328, 0.9033], ["O", 0.8573, 0.3198, 0.0092], ["O", 0.7105, 0.4024, 0.3751], ["O", 0.1895, 0.5893, 0.6364], ["Si", 0.3804, 0.2305, 0.7793], ["Zr", 0.9542, 0.6032, 0.1986], ["Zr", 0.8117, 0.2263, 0.615], ["Si", 0.2307, 0.5682, 0.0664], ["Si", 0.6708, 0.5055, 0.2818], ["Si", 0.6383, 0.8514, 0.5019], ["Zr", 0.5726, 0.3986, 0.7606], ["O", 0.7765, 0.5952, 0.3118], ["O", 0.7057, 0.1499, 0.9378], ["O", 0.3336, 0.5728, 0.1704], ["Zr", 0.5324, 0.0735, 0.9428], ["O", 0.6006, 0.9801, 0.0688], ["O", 0.7401, 0.2159, 0.1857], ["Zr", 0.6332, 0.9194, 0.2187], ["O", 0.392, 0.827, 0.0713], ["O", 0.5101, 0.3025, 0.3009], ["Zr", 0.6905, 0.8487, 0.7821], ["Si", 0.9938, 0.1387, 0.4192], ["O", 0.8093, 0.0002, 0.2218], ["O", 0.2956, 0.7754, 0.7763], ["O", 0.9596, 0.7653, 0.2478], ["O", 0.103, 0.2225, 0.396], ["O", 0.9601, 0.1527, 0.1266], ["O", 0.0908, 0.2774, 0.9953], ["Zr", 0.4049, 0.6642, 0.8593], ["Zr", 0.0477, 0.4786, 0.6718], ["O", 0.5615, 0.0744, 0.2891], ["Zr", 0.8662, 0.4953, 0.446], ["O", 0.9521, 0.6122, 0.5546], ["O", 0.3183, 0.9918, 0.2244], ["O", 0.6451, 0.7365, 0.1412], ["O", 0.7155, 0.3459, 0.7056], ["Si", 0.1806, 0.3536, 0.9197], ["O", 0.9789, 0.4835, 0.3294], ["O", 0.2466, 0.4425, 0.0064], ["O", 0.6988, 0.895, 0.6194], ["O", 0.1805, 0.3764, 0.5956], ["Zr", 0.6919, 0.603, 0.018], ["O", 0.2086, 0.1404, 0.6197], ["O", 0.6744, 0.4584, 0.1466], ["O", 0.0028, 0.7567, 0.8988], ["Si", 0.3146, 0.9433, 0.0901], ["O", 0.9495, 0.1398, 0.5496], ["O", 0.2696, 0.8054, 0.4245], ["Si", 0.8104, 0.0808, 0.8658], ["O", 0.0822, 0.7887, 0.6414], ["O", 0.5308, 0.2211, 0.0776], ["Zr", 0.3899, 0.4293, 0.2819], ["O", 0.6189, 0.7089, 0.5182], ["O", 0.4014, 0.313, 0.6656], ["O", 0.9169, 0.3839, 0.5749], ["O", 0.7874, 0.1093, 0.7324], ["O", 0.5078, 0.6349, 0.9987], ["O", 0.5356, 0.5527, 0.2888], ["Si", 0.8532, 0.1349, 0.2114], ["O", 0.1131, 0.4169, 0.8173], ["O", 0.5084, 0.2439, 0.8415], ["O", 0.7985, 0.9431, 0.8813], ["O", 0.7647, 0.6979, 0.8843], ["O", 0.3966, 0.6538, 0.5776], ["Zr", 0.2434, 0.242, 0.487], ["Zr", 0.2484, 0.7659, 0.591], ["Zr", 0.6528, 0.2202, 0.348], ["Zr", 0.1587, 0.8299, 0.8828], ["O", 0.0162, 0.0114, 0.3643], ["O", 0.1919, 0.9131, 0.03], ["Si", 0.9619, 0.2269, 0.005], ["Zr", 0.3725, 0.9427, 0.4014], ["O", 0.4865, 0.8368, 0.2815], ["Si", 0.955, 0.7487, 0.6013], ["O", 0.7156, 0.8742, 0.3842], ["Si", 0.5351, 0.6457, 0.6116], ["O", 0.94, 0.5621, 0.7884], ["O", 0.3504, 0.1265, 0.4012], ["O", 0.3355, 0.415, 0.442], ["Si", 0.9006, 0.6866, 0.8329], ["O", 0.3028, 0.9394, 0.5954], ["O", 0.8539, 0.5863, 0.0651], ["Zr", 0.4131, 0.1603, 0.2038], ["O", 0.2524, 0.6655, 0.9651], ["O", 0.5148, 0.9148, 0.4928], ["O", 0.397, 0.5124, 0.7862], ["O", 0.5534, 0.7044, 0.7421], ["O", 0.6854, 0.1879, 0.5078], ["O", 0.172, 0.9737, 0.7859], ["Zr", 0.8997, 0.8873, 0.3437], ["O", 0.8676, 0.7616, 0.7129], ["O", 0.3751, 0.0611, 0.0337], ["O", 0.3091, 0.2983, 0.2101], ["Zr", 0.6829, 0.3072, 0.0325], ["Zr", 0.3263, 0.479, 0.6155], ["Si", 0.2585, 0.0319, 0.6928], ["O", 0.1083, 0.5847, 0.1276], ["O", 0.8778, 0.1852, 0.3427], ["O", 0.2787, 0.2695, 0.8651], ["O", 0.9072, 0.8255, 0.4992], ["O", 0.6424, 0.4489, 0.9194], ["O", 0.3712, 0.0907, 0.7623], ["Zr", 0.4717, 0.7039, 0.1672]]}, "structure_after_r2scan": {"lattice_angstrom": [[11.471, -0.145, 0.086], [-0.145, 11.387, -0.084], [0.086, -0.084, 11.661]], "sites_fractional": [["O", 0.5577, 0.5042, 0.6201], ["O", 0.558, 0.937, 0.8428], ["O", 0.935, 0.1422, 0.9], ["O", 0.8607, 0.3259, 0.0168], ["O", 0.7057, 0.4076, 0.3729], ["O", 0.1889, 0.5866, 0.6397], ["Si", 0.3806, 0.2275, 0.7798], ["Zr", 0.9548, 0.6018, 0.1957], ["Zr", 0.8075, 0.224, 0.6136], ["Si", 0.233, 0.5651, 0.0648], ["Si", 0.6702, 0.5122, 0.2822], ["Si", 0.6392, 0.8517, 0.5008], ["Zr", 0.5744, 0.4002, 0.7663], ["O", 0.7806, 0.6003, 0.3119], ["O", 0.7062, 0.1543, 0.9381], ["O", 0.3323, 0.5711, 0.1696], ["Zr", 0.533, 0.0736, 0.9477], ["O", 0.6013, 0.9843, 0.072], ["O", 0.7406, 0.2166, 0.1891], ["Zr", 0.6338, 0.9216, 0.2185], ["O", 0.3918, 0.8279, 0.0713], ["O", 0.5063, 0.3048, 0.3025], ["Zr", 0.6916, 0.8525, 0.7779], ["Si", 0.9922, 0.1398, 0.4186], ["O", 0.81, 0.9996, 0.2229], ["O", 0.2954, 0.7727, 0.7775], ["O", 0.9693, 0.7654, 0.2441], ["O", 0.1048, 0.2245, 0.4003], ["O", 0.9583, 0.1523, 0.1232], ["O", 0.0926, 0.2815, 0.9975], ["Zr", 0.4078, 0.6699, 0.8603], ["Zr", 0.0453, 0.4756, 0.6723], ["O", 0.5578, 0.0751, 0.2903], ["Zr", 0.8667, 0.4926, 0.4434], ["O", 0.9544, 0.6083, 0.553], ["O", 0.3163, 0.9898, 0.2267], ["O", 0.646, 0.7405, 0.1423], ["O", 0.7154, 0.3436, 0.7102], ["Si", 0.1804, 0.3548, 0.9152], ["O", 0.9782, 0.4828, 0.3256], ["O", 0.255, 0.4422, 0.9987], ["O", 0.6984, 0.8993, 0.617], ["O", 0.1804, 0.371, 0.6023], ["Zr", 0.6938, 0.6085, 0.0174], ["O", 0.2055, 0.1343, 0.6216], ["O", 0.676, 0.4645, 0.1484], ["O", 0.0011, 0.7551, 0.8924], ["Si", 0.3122, 0.9422, 0.0933], ["O", 0.9434, 0.1357, 0.5465], ["O", 0.2735, 0.7975, 0.4253], ["Si", 0.81, 0.085, 0.8646], ["O", 0.0836, 0.7901, 0.6295], ["O", 0.5329, 0.2226, 0.0822], ["Zr", 0.3867, 0.4307, 0.2878], ["O", 0.6221, 0.7073, 0.5177], ["O", 0.4051, 0.3109, 0.6685], ["O", 0.9142, 0.3808, 0.57], ["O", 0.784, 0.1088, 0.733], ["O", 0.5095, 0.6385, 0.9972], ["O", 0.5346, 0.5569, 0.2894], ["Si", 0.8536, 0.1367, 0.2124], ["O", 0.1099, 0.4195, 0.8189], ["O", 0.5049, 0.2451, 0.8466], ["O", 0.7998, 0.9456, 0.8807], ["O", 0.762, 0.6997, 0.8788], ["O", 0.4001, 0.6483, 0.5784], ["Zr", 0.2444, 0.2373, 0.492], ["Zr", 0.2511, 0.7615, 0.5906], ["Zr", 0.6492, 0.2245, 0.3481], ["Zr", 0.1602, 0.8271, 0.8863], ["O", 0.015, 0.0116, 0.3622], ["O", 0.1895, 0.9112, 0.0338], ["Si", 0.9622, 0.231, 0.0068], ["Zr", 0.3746, 0.9395, 0.4008], ["O", 0.4841, 0.8368, 0.2795], ["Si", 0.9552, 0.7477, 0.5945], ["O", 0.7144, 0.8755, 0.3822], ["Si", 0.5384, 0.6438, 0.6122], ["O", 0.9319, 0.5589, 0.7828], ["O", 0.3493, 0.1243, 0.4032], ["O", 0.3373, 0.4108, 0.4489], ["Si", 0.8971, 0.6865, 0.8258], ["O", 0.3038, 0.9357, 0.5966], ["O", 0.8555, 0.5971, 0.0618], ["Zr", 0.4113, 0.1608, 0.2066], ["O", 0.2546, 0.6662, 0.9678], ["O", 0.5144, 0.9108, 0.4915], ["O", 0.3988, 0.5156, 0.7881], ["O", 0.5552, 0.7076, 0.7397], ["O", 0.6829, 0.1897, 0.5043], ["O", 0.1705, 0.9687, 0.7878], ["Zr", 0.8994, 0.8835, 0.3405], ["O", 0.8687, 0.7615, 0.7075], ["O", 0.3742, 0.0619, 0.0378], ["O", 0.3072, 0.2985, 0.2128], ["Zr", 0.6857, 0.3111, 0.0376], ["Zr", 0.3267, 0.4753, 0.6215], ["Si", 0.2566, 0.0277, 0.6934], ["O", 0.1076, 0.5749, 0.1229], ["O", 0.8816, 0.1892, 0.3412], ["O", 0.2722, 0.2664, 0.8569], ["O", 0.904, 0.8187, 0.4927], ["O", 0.6454, 0.449, 0.9241], ["O", 0.3711, 0.0868, 0.7603], ["Zr", 0.4695, 0.7046, 0.1642]]}, "run_times": ["r²SCAN and HSE06 on the channel in our DFT code, 2 runs (3 to 12 atoms): 22 to 28 s each on 16 vCPUs (AMD EPYC, Intel Xeon).", "melt, quench and vibrations of the glass with PET-MAD, 6 runs (105 atoms): 1,181 to 1,304 s each on 4 vCPUs (Intel Xeon).", "r²SCAN relaxation of the glass in our DFT code, 6 runs (105 atoms): 92 to 478 s each on 16 vCPUs (AMD EPYC, Intel Xeon).", "levels of the glass in our DFT code, once with HSE06 and twice with dielectric-dependent PBE0, 6 runs (105 atoms): 206 to 408 s each on 16 vCPUs (AMD EPYC, Intel Xeon).", "melt and quench of the film with PET-MAD, 16 runs (132 atoms): 2,262 to 4,418 s each on 4 vCPUs (AMD EPYC).", "relaxation of the sheet on the film with PET-MAD and D3, 16 runs (168 atoms): 488 to 730 s each on 4 vCPUs (AMD EPYC).", "r²SCAN+rVV10 relaxation of the stack in our DFT code, 16 runs (168 atoms): 62 to 149 s each on 16 vCPUs (AMD EPYC)."]}